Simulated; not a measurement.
{"formula": "C8H9Cl2NO4", "space_group": "P-1", "property": "Bader charges", "method": {"name": "r²SCAN+rVV10, with Bader's analysis of the density", "program": "our DFT code", "known_error": "In our tests on over 100 crystals, our DFT code's and VASP's mean charges of an element differed by 0.01 e in the median, and by about 0.3 e at most, in perchlorates, where our DFT code's match a calculation with all the electrons."}, "notes": ["Sites are numbered by element in the order of the structure's list, and are given only where an element's atoms differ by 0.05 e or more.", "A Bader charge is not an oxidation state: in a salt it's usually smaller, and in an alloy it also counts how the atoms share the space.", "Our own script averages the atoms' charges, and gives any maximum of the density on a bond between two like atoms of a non-metal or metalloid to those atoms."], "caution": "The crystal's structure or ground state is in some doubt; see the notes after the results.", "structure": {"cell": {"a": 6.882, "b": 7.011, "c": 10.304, "alpha": 99.49, "beta": 95.47, "gamma": 89.68}, "sites": [["C", "2i", 0.0163, 0.2522, 0.0357], ["C", "2i", 0.0168, 0.2943, 0.7617], ["C", "2i", 0.1529, 0.8063, 0.0485], ["C", "2i", 0.1551, 0.7813, 0.1951], ["C", "2i", 0.174, 0.3523, 0.8496], ["C", "2i", 0.1785, 0.3351, 0.9934], ["C", "2i", 0.3901, 0.7929, 0.6387], ["C", "2i", 0.4456, 0.249, 0.4491], ["H", "2i", 0.2994, 0.6651, 0.6359], ["H", "2i", 0.2969, 0.9086, 0.6103], ["H", "2i", 0.3518, 0.1218, 0.4415], ["H", "2i", 0.366, 0.8741, 0.8454], ["H", "2i", 0.356, 0.3678, 0.4214], ["H", "2i", 0.4292, 0.4562, 0.8915], ["H", "2i", 0.4354, 0.2442, 0.1888], ["H", "2i", 0.4521, 0.0153, 0.2115], ["H", "2i", 0.495, 0.7113, 0.4482], ["O", "2i", 0.3032, 0.83, 0.2685], ["O", "2i", 0.3022, 0.8768, 0.0162], ["O", "2i", 0.3296, 0.3981, 0.0648], ["O", "2i", 0.3316, 0.4267, 0.8143], ["N", "2i", 0.4702, 0.8562, 0.7785], ["Cl", "2i", 0.0246, 0.2217, 0.1995], ["Cl", "2i", 0.0167, 0.314, 0.5975]], "relaxed_in": "r²SCAN+rVV10", "starting_structure": "a measured one from the Crystallography Open Database"}, "values": {"mean_charges_e": {"C": 0.5, "H": 0.26, "O": -1.19, "N": -1.15, "Cl": -0.23}, "charges_of_unlike_sites_e": {"C1": 0.04, "C2": 0.12, "C3": 0.96, "C4": 1.02, "C5": 0.65, "C6": 0.93, "C7": 0.31, "C8": -0.02, "H1": 0.06, "H2": 0.04, "H3": 0.03, "H4": 0.5, "H5": 0.02, "H6": 0.65, "H7": 0.49, "H8": 0.51, "H9": 0.07}, "mean_basin_volumes_Å3": {"C": 7.9, "H": 4.8, "O": 16.3, "N": 12.7, "Cl": 28.5}}, "ground_state": {"method": "r²SCAN+rVV10", "program": "our DFT code", "energy_above_hull_meV_per_atom": 258, "magnetic_order": "none"}, "notes_on_the_results": {"notes": ["The remaining notes are on the crystal's structure and ground state.", "Its volume ends 7% smaller than in the measured structure from which it began. The calculation leaves out thermal and zero-point expansion.", "In our tests on crystals of molecules, so narrow a gap in r²SCAN+rVV10 was typically 25 to 40% narrower than HSE06's, which may itself be too narrow."]}, "run_times": {"this_property": ["Our DFT code, r²SCAN+rVV10 single point with Bader charges (48 atoms, 90 k-points): 38 s on 16 vCPUs (Intel Xeon)."]}}